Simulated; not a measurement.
{"material": "amorphous Sn₅₀Ge₃₀Zn₂₀ oxide", "nominal_atomic_percent": {"Ge": 10.71, "O": 64.29, "Sn": 17.86, "Zn": 7.14}, "how_its_cells_were_made": "The learned potential PET-MAD-S 1.6 cooled 6 melts of about 101 atoms (starting temperature 3400 to 4000 K) at 75 to 89 K/ps, with its pressure corrected to DFT's, to 45% of their starting temperature, and then to 300 K in a few ps. VASP, in r²SCAN+rVV10 without spin, then relaxed each glass's atoms and volume at 0 K. Springs kept the hot anions from pairing. So fast a quench leaves more disorder than a real glass has, and the composition may really crystallise or unmix.", "cells": 6, "density": {"method": "The volume that VASP's r²SCAN+rVV10 gave after the learned potential's quench.", "known_error": "It was 4% from the measured density (root mean square) in 45 oxide glasses and dense films.", "g_per_cm3": 5.84}, "thermal_conductivity": {"method": "Calculated by the harmonic theory of Allen and Feldman, in r²SCAN+rVV10 without spin, by our plane-wave PAW DFT code. That relaxed each cell's atoms again at its volume, to 0.003 eV/Å, and found its force constants by perturbation theory, at 500 eV and Γ. They were interpolated to 4×4×4 wavevectors, with the long-ranged forces of the Born charges. A mode's diffusivity sums its couplings to the others by the heat flux, and we gave that sum's delta function a Gaussian's standard deviation of 1.1 meV, which is four spacings of the lower half of the modes. The modes have Bose–Einstein statistics, and the structure is frozen at every temperature. Anharmonicity, the long free paths of sound waves, any electrons' heat and a film's interfaces are left out.", "known_error": "It usually reads low, and it failed its check on films. For about 55 bulk oxide glasses at room temperature, it gave a median 0.8 of the measured value, and 0.65 to 1.1 for eight in ten. About a quarter of those were measured as diffusivities, which we multiplied by our own heat capacities. For 19 oxide and nitride films the median was 0.8 too, but that range was 0.5 to 1.6, and it predicted the changes between one laboratory's films no better than assuming none. In–Zn and In–Ga–Zn oxides read 0.45 to 0.75, and no oxide of Hf or Zr could be checked. Other temperatures are nearly unchecked, and the cold values can be much lower still, as Si₃N₄'s was at 100 K.", "numerical_tests": "In tests on three to fourteen oxide cells each, other k-points, a higher cutoff or HSE06 moved the value at 300 K by under 2%. Twice the atoms moved Al₂O₃'s by 2%, and SiO₂'s by −1 ± 8%. VASP's force constants, with our own sum, agreed within 3% in two cells.", "cautions": ["Some of these results are doubtful; see the notes after them."], "at_300_k_w_per_m_k": 0.753, "its_standard_error_over_the_cells": 0.01, "by_cell_at_300_k_w_per_m_k": {"1": 0.778, "2": 0.737, "3": 0.772, "4": 0.744, "5": 0.707, "6": 0.777}, "thermal_diffusivity_at_300_k_mm2_per_s": 0.306, "by_temperature_w_per_m_k": {"100 K": 0.415, "150 K": 0.55, "200 K": 0.643, "250 K": 0.707, "300 K": 0.753, "400 K": 0.809, "500 K": 0.84, "600 K": 0.859}, "notes_on_the_results": {"cautions": ["In cell 3, the Bragg reflections are near or over our limit for a glass, so there may be some crystalline order."]}}, "minimum_thermal_conductivity": {"method": "Cahill and Pohl's formula, for comparison, with the speeds of sound from Voigt's averages of VASP's r²SCAN+rVV10 elastic constants. For those a learned potential proposed how the ions follow a strain.", "known_error": "For about 75 oxides and nitrides, the value at 300 K was a median 1.0 times the measured one, and 0.7 to 1.6 for eight in ten. Such cells' Young's moduli average about a fifth under the measured ones, so the speeds are probably a tenth low.", "longitudinal_and_transverse_speeds_km_per_s": [5.02, 2.7], "at_300_k_w_per_m_k": 0.96, "at_high_temperature_w_per_m_k": 1.1}, "thermodynamics": {"method": "Our harmonic sums over the same r²SCAN+rVV10 modes of our DFT code, at constant volume.", "known_error": "They weren't checked against measurements. They leave out anharmonicity, expansion, the glass transition and the configurational entropy.", "heat_capacity_j_per_g_k": {"100 K": 0.177, "150 K": 0.264, "200 K": 0.331, "250 K": 0.383, "300 K": 0.422, "400 K": 0.472, "500 K": 0.502, "600 K": 0.52}, "vibrational_entropy_at_300_k_j_per_k_and_mole_of_atoms": 19.6, "zero_point_energy_mev_per_atom": 70.6}, "vibrations": {"method": "Our sums over the same harmonic r²SCAN+rVV10 modes and Allen–Feldman diffusivities of our DFT code, with the cells pooled. A participation ratio is 1 where all atoms share a mode's energy equally.", "known_error": "They weren't checked against measurements. In four cells of various glasses, VASP's wavenumbers agreed within about 5 cm⁻¹ (root mean square). So small a cell describes the lowest band poorly, and overstates a localised mode's participation ratio.", "columns": ["per cent of the modes", "their mean diffusivity in mm²/s", "per cent of the conductivity at 300 K", "their mean participation ratio at Γ", "per cent of the infrared intensity at Γ, by the Born charges of every cell"], "by_wavenumber_per_cm": {"0 to 50": [1.5, 0.884, 5.9, 0.17, 0.1], "50 to 100": [7.4, 0.488, 15.8, 0.28, 1.1], "100 to 150": [9.8, 0.414, 17.3, 0.33, 1.9], "150 to 200": [9.6, 0.383, 15.3, 0.39, 3.9], "200 to 250": [9.1, 0.309, 11.2, 0.41, 5.3], "250 to 300": [8.2, 0.262, 8.2, 0.4, 7.7], "300 to 350": [6.6, 0.214, 5.1, 0.35, 6.8], "350 to 400": [5.0, 0.175, 3.0, 0.27, 6.4], "400 to 450": [5.4, 0.203, 3.5, 0.26, 9.7], "450 to 500": [5.9, 0.212, 3.6, 0.25, 9.9], "500 to 550": [5.7, 0.218, 3.3, 0.25, 11.0], "550 to 600": [5.1, 0.198, 2.4, 0.19, 7.1], "600 to 650": [4.1, 0.195, 1.8, 0.2, 7.8], "650 to 700": [4.6, 0.178, 1.6, 0.17, 6.4], "700 to 750": [3.9, 0.151, 1.0, 0.14, 5.2], "750 to 800": [3.5, 0.099, 0.5, 0.1, 3.7], "800 to 850": [2.4, 0.075, 0.3, 0.06, 3.0], "850 to 900": [1.6, 0.048, 0.1, 0.05, 2.2], "900 to 950": [0.6, 0.025, 0.0, 0.02, 0.8]}}, "dielectric_response": {"method": "Perturbation theory in r²SCAN+rVV10 by our DFT code, on a shifted 2×2×2 mesh, with the ions' part from the harmonic modes at Γ. One soft mode can dominate that part in a cell, so these are medians over every cell.", "known_error": "These weren't themselves checked against measurements. In 356 oxide cells both constants were a median 2% above those of a method in VASP, whose static constant erred by about 25% against measured oxides. That one was 1.6 to 1.8 times too high for five of nine films with much La or Zr, and only 0.4 to 0.6 of the four highest measured constants, those of Nb₂O₅, SrTa₂O₆, LaLuO₃ and a bismuth borate.", "electronic_dielectric_constant": 3.97, "static_dielectric_constant": 13.3, "mean_born_charges_e": {"Ge": 3.58, "O": -1.98, "Sn": 4.05, "Zn": 2.27}}, "run_times": ["r²SCAN+rVV10 relaxation, perturbation theory with a field and Allen–Feldman sums in our DFT code, 6 runs (98 to 103 atoms): 569 to 935 s each on 16 vCPUs (AMD EPYC, Intel Xeon)."]}